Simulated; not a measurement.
{"formula": "Li7Nb8O24", "space_group": "P1", "property": "Bader charges", "method": {"name": "r²SCAN, with Bader's analysis of the density", "program": "our DFT code", "known_error": "In our tests on over 100 crystals, our DFT code's and VASP's mean charges of an element differed by 0.01 e in the median, and by about 0.3 e at most, in perchlorates, where our DFT code's match a calculation with all the electrons."}, "notes": ["Sites are numbered by element in the order of the structure's list, and are given only where an element's atoms differ by 0.05 e or more.", "A Bader charge is not an oxidation state: in a salt it's usually smaller, and in an alloy it also counts how the atoms share the space.", "Our own script averages the atoms' charges, and gives any maximum of the density on a bond between two like atoms of a non-metal or metalloid to those atoms.", "The remaining notes are on the crystal's structure and ground state.", "Where the moments lie on non-metals, the gap in r²SCAN can be far narrower than a hybrid functional's.", "r²SCAN can choose the wrong magnetic order, or give one to a crystal that really has none."], "caution": "The crystal's structure or ground state is in some doubt; see the notes after the results.", "structure": {"cell": {"a": 7.524, "b": 9.14, "c": 13.611, "alpha": 90.1, "beta": 75.2, "gamma": 70.89}, "sites": [["Li", "1a", 0, 0, 0], ["Li", "1a", -0.0001, 0.5015, 0.4993], ["Li", "1a", 0.1276, 0.1263, 0.6286], ["Li", "1a", 0.1251, 0.6292, 0.1229], ["Li", "1a", 0.2466, 0.2593, 0.2531], ["Li", "1a", 0.2623, 0.7518, 0.7479], ["Li", "1a", 0.3673, 0.8811, 0.377], ["Li", "1a", 0.3796, 0.3793, 0.8738], ["Li", "1a", 0.4938, 0.0098, -0.0038], ["Li", "1a", 0.4925, 0.5184, 0.502], ["Li", "1a", 0.6269, 0.6227, 0.124], ["Li", "1a", 0.6116, 0.1341, 0.6318], ["Li", "1a", 0.8818, 0.3743, 0.876], ["Li", "1a", 0.8867, 0.878, 0.3785], ["Nb", "1a", 0.0046, 0.8464, 0.5741], ["Nb", "1a", 0.0076, 0.3505, 0.0737], ["Nb", "1a", 0.1353, 0.9804, 0.1966], ["Nb", "1a", 0.1344, 0.4837, 0.6989], ["Nb", "1a", 0.259, 0.1044, 0.821], ["Nb", "1a", 0.2602, 0.6051, 0.3203], ["Nb", "1a", 0.3752, 0.7324, 0.9485], ["Nb", "1a", 0.3729, 0.2353, 0.4558], ["Nb", "1a", 0.5065, 0.3577, 0.0699], ["Nb", "1a", 0.5077, 0.8552, 0.5717], ["Nb", "1a", 0.6429, 0.483, 0.696], ["Nb", "1a", 0.6274, 1.0112, 0.2071], ["Nb", "1a", 0.7582, 0.11, 0.8199], ["Nb", "1a", 0.7558, 0.6201, 0.3174], ["Nb", "1a", 0.8678, 0.2491, 0.4304], ["Nb", "1a", 0.8848, 0.7272, 0.9382], ["O", "1a", 0.0105, 0.6486, 0.6039], ["O", "1a", 0.0363, 0.6748, 0.803], ["O", "1a", 0.0537, 0.205, 0.964], ["O", "1a", 0.0765, 0.2206, 0.1721], ["O", "1a", 0.0816, 0.7471, 0.9988], ["O", "1a", 0.1122, 0.2757, 0.4042], ["O", "1a", 0.1294, 0.7828, 0.2337], ["O", "1a", 0.1414, 0.8034, 0.4328], ["O", "1a", 0.1777, 0.3294, 0.5881], ["O", "1a", 0.1963, 0.3448, 0.7964], ["O", "1a", 0.21, 0.8648, 0.6231], ["O", "1a", 0.2409, 0.3986, 0.0294], ["O", "1a", 0.2554, 0.908, 0.8588], ["O", "1a", 0.2667, 0.9303, 0.0576], ["O", "1a", 0.3027, 0.4547, 0.2145], ["O", "1a", 0.3154, 0.4721, 0.4226], ["O", "1a", 0.341, 0.9889, 0.2471], ["O", "1a", 0.3703, 0.5186, 0.6524], ["O", "1a", 0.3719, 0.0359, 0.4841], ["O", "1a", 0.3926, 0.0515, 0.6811], ["O", "1a", 0.4313, 0.5867, 0.839], ["O", "1a", 0.4313, 0.5964, 0.0491], ["O", "1a", 0.4641, 0.1166, 0.8719], ["O", "1a", 0.4914, 0.6517, 0.278], ["O", "1a", 0.5069, 0.1804, 0.3102], ["O", "1a", 0.5089, 0.1541, 0.1071], ["O", "1a", 0.5478, 0.7137, 0.4604], ["O", "1a", 0.5578, 0.7164, 0.6678], ["O", "1a", 0.5904, 0.2369, 0.4998], ["O", "1a", 0.6092, 0.7824, 0.9245], ["O", "1a", 0.622, 0.29, 0.7359], ["O", "1a", 0.6432, 0.3025, 0.931], ["O", "1a", 0.6873, 0.8239, 0.0937], ["O", "1a", 0.694, 0.8507, 0.2954], ["O", "1a", 0.7117, 0.3768, 0.1145], ["O", "1a", 0.7428, 0.8983, 0.5288], ["O", "1a", 0.7448, 0.4207, 0.3631], ["O", "1a", 0.7743, 0.4232, 0.5575], ["O", "1a", 0.8056, 0.9805, 0.7012], ["O", "1a", 0.8178, 0.9716, 0.9174], ["O", "1a", 0.8447, 0.4831, 0.7504], ["O", "1a", 0.8727, 0.0206, 0.1511], ["O", "1a", 0.8875, 0.5331, 0.9783], ["O", "1a", 0.8936, 0.5542, 0.1806], ["O", "1a", 0.9303, 0.0772, 0.3394], ["O", "1a", 0.9586, 0.098, 0.5412], ["O", "1a", 0.961, 0.6185, 0.3721], ["O", "1a", 0.9943, 0.1523, 0.7807]], "relaxed_in": "r²SCAN", "starting_structure": "a calculated one from the Materials Project"}, "values": {"mean_charges_e": {"Li": 0.91, "Nb": 2.88, "O": -1.22}, "charges_of_unlike_sites_e": {"O1": -1.21, "O2": -1.22, "O3": -1.26, "O4": -1.22, "O5": -1.27, "O6": -1.24, "O7": -1.26, "O8": -1.27, "O9": -1.26, "O10": -1.25, "O11": -1.26, "O12": -1.27, "O13": -1.25, "O14": -1.26, "O15": -1.25, "O16": -1.26, "O17": -1.25, "O18": -1.25, "O19": -1.24, "O20": -1.27, "O21": -1.25, "O22": -1.26, "O23": -1.26, "O24": -1.25, "O25": -1.19, "O26": -1.26, "O27": -1.27, "O28": -1.18, "O29": -1.24, "O30": -1.17, "O31": -1.27, "O32": -1.25, "O33": -0.86, "O34": -1.24, "O35": -1.19, "O36": -1.26, "O37": -1.18, "O38": -1.25, "O39": -1.18, "O40": -1.25, "O41": -1.22, "O42": -1.19, "O43": -1.24, "O44": -1.24, "O45": -1.21, "O46": -0.85, "O47": -1.25, "O48": -1.26}, "mean_basin_volumes_Å3": {"Li": 3.1, "Nb": 9.1, "O": 13.8}}, "ground_state": {"method": "r²SCAN", "program": "our DFT code", "energy_above_hull_meV_per_atom": 41, "magnetic_order": "ferromagnetic", "kind_of_order_is_decided_in_this_method": false}, "notes_on_the_results": {"notes": ["The remaining notes are on the crystal's structure and ground state.", "The magnetic order is undecided, since the lowest states are too close to rank with confidence."]}, "run_times": {"this_property": ["Our DFT code, r²SCAN single point with Bader charges (78 atoms, 64 k-points, spin-polarised): 11 min on 16 vCPUs (AMD EPYC)."]}}